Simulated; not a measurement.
{"material": "amorphous Hf₀.₅In₀.₅O₁.₅N₀.₁₇ on 4H-SiC", "family": "amorphous insulators on GaN and silicon carbide", "design": {"channel": "4H-SiC", "host": "Hf", "guest": "In", "share": 0.5, "nitrogen": 0.1}, "what": "one periodic stack of amorphous Hf₀.₅In₀.₅O₁.₅N₀.₁₇ and 4H-SiC(0001), with two interfaces", "formula": "Hf19In19C120H24N7O68Si120", "method": "Quenched from the melt with the learned potential PET-MAD, and partly relaxed in r²SCAN with the channel's inner planes held. The barriers use this stack's line-up, HSE06 edges for the channel, and dielectric-dependent PBE0 edges for the vibrating glass. The channel is two mirrored halves, whose backs are capped with hydrogen and face each other across a gap.", "check_against_measurements": {"summary": "Barriers for holes were compared with 18 photoemission values from three groups, mostly of simple oxides on GaN. A change of insulator within one group's values was 0.63 eV off, against 1.03 eV for predicting no change, but among the metal oxides alone it was hardly better than predicting no change. Barriers for electrons failed the same check (1.6 eV off, no better than no change), and oxynitrides, the interface's own dipole and the other properties are unchecked.", "properties": {"barrier for holes": {"bar": "missed, with an error in a change of 0.63 eV, where 0.5 was allowed and predicting no change gives 1.03", "least_change_taken_as_resolved": "0.65 eV"}}, "failed": {"barrier for electrons": "an error in a change of 1.63 eV, against a bar of 0.50 and 1.60 for predicting no change"}}, "known_limit": "Against 12 measured cases on GaN and SiC, ten of this method's conduction edges were within about 0.8 eV, as often high as low. MgO's was about 3 eV too low, and that of an oxide of Al and Ti 1.5 eV too high. So a change in the barrier for electrons between insulators was no better than predicting none.", "caveats": ["By our own rule, a cell is partly crystallised if its cations' strongest Bragg peak is over half a perfect crystal's. Glassy ones have 0.15 to 0.4 of it, and some lie between.", "The hybrid's gaps of these glasses can miss those of real films by about 2 eV either way. Silica's is 9.9 eV against a measured 8.9 (Afanas'ev and Stesmans, 2000), and MgO's barriers on GaN are 2.3 eV for holes and 0.1 for electrons, against a measured 1.2 and 2.8 (Supardan and colleagues, 2019)."], "against_photoemission": "This very pair wasn't compared. In the check's Al₂Hf₂O₇ on 4H-SiC, the insulator's conduction edge over the channel's valence edge is 0.24 eV below one group's measured value, and the barrier for holes is 1.01 eV above one group's measured value. In the check's HfO₂ on 4H-SiC, the insulator's conduction edge over the channel's valence edge is 0.23 eV above one group's measured value, and the barrier for holes is 0.57 eV above one group's measured value. Nitrogen moves the valence edge, and this design may miss by another amount.", "quench_ps": 13.8, "partly_crystallised": false, "strongest_bragg_peak_of_the_cations": 0.225, "barriers_ev": {"electrons": -1.134, "holes": 1.605}, "r2scan_gap_at_one_k_point_ev": 1.157, "largest_force_left_ev_angstrom": 0.037, "structure_from_learned_potential": {"lattice_angstrom": [[9.228, 5.328, 0.0], [-9.228, 5.328, 0.0], [0.0, 0.0, 44.976]], "sites_fractional": [["Si", 0.0005, 0.5008, 0.6114], ["Si", 0.169, 0.8342, 0.6097], ["Si", 0.0045, 0.0042, 0.6107], ["Si", 0.1716, 0.3315, 0.61], ["Si", 0.3327, 0.6711, 0.6087], ["Si", 0.3354, 0.166, 0.6109], ["Si", 0.5045, 0.5016, 0.6102], ["Si", 0.6695, 0.8339, 0.6099], ["Si", 0.5046, 0.0005, 0.6093], ["Si", 0.6651, 0.3331, 0.6082], ["Si", 0.8348, 0.6672, 0.6099], ["Si", 0.8342, 0.1666, 0.6111], ["C", 0.1651, 0.6665, 0.5953], ["C", 0.3361, 0.0009, 0.596], ["C", 0.17, 0.1664, 0.5957], ["C", 0.3362, 0.5019, 0.5964], ["C", 0.5028, 0.8334, 0.5953], ["C", 0.4984, 0.3336, 0.5957], ["C", 0.6686, 0.6668, 0.596], ["C", 0.8362, 0.0019, 0.5962], ["C", 0.6702, 0.1679, 0.5952], ["C", 0.8346, 0.5008, 0.5955], ["C", 0.0016, 0.8356, 0.5964], ["C", 0.0031, 0.3336, 0.5974], ["Si", 0.1659, 0.6664, 0.5535], ["Si", 0.3337, 0.0003, 0.5538], ["Si", 0.1671, 0.1664, 0.5536], ["Si", 0.3338, 0.5002, 0.5538], ["Si", 0.5006, 0.8333, 0.5534], ["Si", 0.4992, 0.3333, 0.5535], ["Si", 0.6668, 0.6664, 0.5536], ["Si", 0.8339, 0.0006, 0.5539], ["Si", 0.6677, 0.1668, 0.5534], ["Si", 0.8339, 0.5004, 0.5536], ["Si", 0.0001, 0.8338, 0.5539], ["Si", 0.0003, 0.3334, 0.5543], ["C", 0.1667, 0.5, 0.5395], ["C", 0.3333, 0.8333, 0.5395], ["C", 0.1667, 1.0, 0.5395], ["C", 0.3333, 0.3333, 0.5395], ["C", 0.5, 0.6667, 0.5395], ["C", 0.5, 0.1667, 0.5395], ["C", 0.6667, 0.5, 0.5395], ["C", 0.8333, 0.8333, 0.5395], ["C", 0.6667, 1.0, 0.5395], ["C", 0.8333, 0.3333, 0.5395], ["C", 0.0, 0.6667, 0.5395], ["C", 0.0, 0.1667, 0.5395], ["Si", 0.1667, 0.5, 0.4973], ["Si", 0.3333, 0.8333, 0.4973], ["Si", 0.1667, 1.0, 0.4973], ["Si", 0.3333, 0.3333, 0.4973], ["Si", 0.5, 0.6667, 0.4973], ["Si", 0.5, 0.1667, 0.4973], ["Si", 0.6667, 0.5, 0.4973], ["Si", 0.8333, 0.8333, 0.4973], ["Si", 0.6667, 1.0, 0.4973], ["Si", 0.8333, 0.3333, 0.4973], ["Si", 0.0, 0.6667, 0.4973], ["Si", 0.0, 0.1667, 0.4973], ["C", 0.1667, 0.6667, 0.4833], ["C", 0.3333, 0.0, 0.4833], ["C", 0.1667, 0.1667, 0.4833], ["C", 0.3333, 0.5, 0.4833], ["C", 0.5, 0.8333, 0.4833], ["C", 0.5, 0.3333, 0.4833], ["C", 0.6667, 0.6667, 0.4833], ["C", 0.8333, 0.0, 0.4833], ["C", 0.6667, 0.1667, 0.4833], ["C", 0.8333, 0.5, 0.4833], ["C", 0.0, 0.8333, 0.4833], ["C", 0.0, 0.3333, 0.4833], ["Si", 0.1667, 0.6667, 0.4414], ["Si", 0.3333, 0.0, 0.4414], ["Si", 0.1667, 0.1667, 0.4414], ["Si", 0.3333, 0.5, 0.4414], ["Si", 0.5, 0.8333, 0.4414], ["Si", 0.5, 0.3333, 0.4414], ["Si", 0.6667, 0.6667, 0.4414], ["Si", 0.8333, 0.0, 0.4414], ["Si", 0.6667, 0.1667, 0.4414], ["Si", 0.8333, 0.5, 0.4414], ["Si", 0.0, 0.8333, 0.4414], ["Si", 0.0, 0.3333, 0.4414], ["C", 1.0, 0.5, 0.4275], ["C", 0.1667, 0.8333, 0.4275], ["C", 0.0, 0.0, 0.4275], ["C", 0.1667, 0.3333, 0.4275], ["C", 0.3333, 0.6667, 0.4275], ["C", 0.3333, 0.1667, 0.4275], ["C", 0.5, 0.5, 0.4275], ["C", 0.6667, 0.8333, 0.4275], ["C", 0.5, 1.0, 0.4275], ["C", 0.6667, 0.3333, 0.4275], ["C", 0.8333, 0.6667, 0.4275], ["C", 0.8333, 0.1667, 0.4275], ["Si", 1.0, 0.5, 0.3854], ["Si", 0.1667, 0.8333, 0.3854], ["Si", 0.0, 0.0, 0.3854], ["Si", 0.1667, 0.3333, 0.3854], ["Si", 0.3333, 0.6667, 0.3854], ["Si", 0.3333, 0.1667, 0.3854], ["Si", 0.5, 0.5, 0.3854], ["Si", 0.6667, 0.8333, 0.3854], ["Si", 0.5, 1.0, 0.3854], ["Si", 0.6667, 0.3333, 0.3854], ["Si", 0.8333, 0.6667, 0.3854], ["Si", 0.8333, 0.1667, 0.3854], ["C", 0.1667, 0.6667, 0.3714], ["C", 0.3333, 0.0, 0.3714], ["C", 0.1667, 0.1667, 0.3714], ["C", 0.3333, 0.5, 0.3714], ["C", 0.5, 0.8333, 0.3714], ["C", 0.5, 0.3333, 0.3714], ["C", 0.6667, 0.6667, 0.3714], ["C", 0.8333, 0.0, 0.3714], ["C", 0.6667, 0.1667, 0.3714], ["C", 0.8333, 0.5, 0.3714], ["C", 0.0, 0.8333, 0.3714], ["C", 0.0, 0.3333, 0.3714], ["H", 0.1667, 0.6667, 0.3476], ["H", 0.3333, 0.0, 0.3476], ["H", 0.1667, 0.1667, 0.3476], ["H", 0.3333, 0.5, 0.3476], ["H", 0.5, 0.8333, 0.3476], ["H", 0.5, 0.3333, 0.3476], ["H", 0.6667, 0.6667, 0.3476], ["H", 0.8333, 0.0, 0.3476], ["H", 0.6667, 0.1667, 0.3476], ["H", 0.8333, 0.5, 0.3476], ["H", 0.0, 0.8333, 0.3476], ["H", 0.0, 0.3333, 0.3476], ["Si", 0.9971, 0.5034, 0.9982], ["Si", 0.1622, 0.8332, 0.0001], ["Si", 0.9919, 0.9991, 0.0014], ["Si", 0.1589, 0.3341, 0.0012], ["Si", 0.331, 0.6693, 0.9985], ["Si", 0.3282, 0.1697, 0.0013], ["Si", 0.4947, 0.5, 0.0003], ["Si", 0.6619, 0.8379, 0.0001], ["Si", 0.4974, 0.0047, 0.9998], ["Si", 0.6638, 0.338, 0.9988], ["Si", 0.8285, 0.6675, 0.9996], ["Si", 0.8285, 0.1715, 0.9988], ["C", 0.1644, 0.668, 0.0132], ["C", 0.3289, 0.0015, 0.0136], ["C", 0.1604, 0.1668, 0.0147], ["C", 0.3293, 0.5016, 0.0136], ["C", 0.4956, 0.8358, 0.0136], ["C", 0.4967, 0.3347, 0.0142], ["C", 0.6625, 0.6687, 0.0133], ["C", 0.8287, 0.0043, 0.014], ["C", 0.664, 0.1711, 0.0135], ["C", 0.8311, 0.5031, 0.0134], ["C", 0.9954, 0.833, 0.0141], ["C", 0.9941, 0.3361, 0.0136], ["Si", 0.1663, 0.6667, 0.0555], ["Si", 0.3327, 0.0, 0.0559], ["Si", 0.1656, 0.1666, 0.0564], ["Si", 0.3328, 0.5006, 0.0558], ["Si", 0.4991, 0.8336, 0.0557], ["Si", 0.4998, 0.3336, 0.056], ["Si", 0.6661, 0.6669, 0.0557], ["Si", 0.8325, 0.0011, 0.056], ["Si", 0.6666, 0.1677, 0.0556], ["Si", 0.8332, 0.5005, 0.0555], ["Si", 0.9991, 0.8327, 0.0561], ["Si", 0.9985, 0.3338, 0.0557], ["C", 0.1667, 0.5, 0.0699], ["C", 0.3333, 0.8333, 0.0699], ["C", 0.1667, 1.0, 0.0699], ["C", 0.3333, 0.3333, 0.0699], ["C", 0.5, 0.6667, 0.0699], ["C", 0.5, 0.1667, 0.0699], ["C", 0.6667, 0.5, 0.0699], ["C", 0.8333, 0.8333, 0.0699], ["C", 0.6667, 1.0, 0.0699], ["C", 0.8333, 0.3333, 0.0699], ["C", 0.0, 0.6667, 0.0699], ["C", 0.0, 0.1667, 0.0699], ["Si", 0.1667, 0.5, 0.112], ["Si", 0.3333, 0.8333, 0.112], ["Si", 0.1667, 1.0, 0.112], ["Si", 0.3333, 0.3333, 0.112], ["Si", 0.5, 0.6667, 0.112], ["Si", 0.5, 0.1667, 0.112], ["Si", 0.6667, 0.5, 0.112], ["Si", 0.8333, 0.8333, 0.112], ["Si", 0.6667, 1.0, 0.112], ["Si", 0.8333, 0.3333, 0.112], ["Si", 0.0, 0.6667, 0.112], ["Si", 0.0, 0.1667, 0.112], ["C", 0.1667, 0.6667, 0.126], ["C", 0.3333, 0.0, 0.126], ["C", 0.1667, 0.1667, 0.126], ["C", 0.3333, 0.5, 0.126], ["C", 0.5, 0.8333, 0.126], ["C", 0.5, 0.3333, 0.126], ["C", 0.6667, 0.6667, 0.126], ["C", 0.8333, 0.0, 0.126], ["C", 0.6667, 0.1667, 0.126], ["C", 0.8333, 0.5, 0.126], ["C", 0.0, 0.8333, 0.126], ["C", 0.0, 0.3333, 0.126], ["Si", 0.1667, 0.6667, 0.168], ["Si", 0.3333, 0.0, 0.168], ["Si", 0.1667, 0.1667, 0.168], ["Si", 0.3333, 0.5, 0.168], ["Si", 0.5, 0.8333, 0.168], ["Si", 0.5, 0.3333, 0.168], ["Si", 0.6667, 0.6667, 0.168], ["Si", 0.8333, 0.0, 0.168], ["Si", 0.6667, 0.1667, 0.168], ["Si", 0.8333, 0.5, 0.168], ["Si", 0.0, 0.8333, 0.168], ["Si", 0.0, 0.3333, 0.168], ["C", 1.0, 0.5, 0.1818], ["C", 0.1667, 0.8333, 0.1818], ["C", 0.0, 0.0, 0.1818], ["C", 0.1667, 0.3333, 0.1818], ["C", 0.3333, 0.6667, 0.1818], ["C", 0.3333, 0.1667, 0.1818], ["C", 0.5, 0.5, 0.1818], ["C", 0.6667, 0.8333, 0.1818], ["C", 0.5, 1.0, 0.1818], ["C", 0.6667, 0.3333, 0.1818], ["C", 0.8333, 0.6667, 0.1818], ["C", 0.8333, 0.1667, 0.1818], ["Si", 1.0, 0.5, 0.2239], ["Si", 0.1667, 0.8333, 0.2239], ["Si", 0.0, 0.0, 0.2239], ["Si", 0.1667, 0.3333, 0.2239], ["Si", 0.3333, 0.6667, 0.2239], ["Si", 0.3333, 0.1667, 0.2239], ["Si", 0.5, 0.5, 0.2239], ["Si", 0.6667, 0.8333, 0.2239], ["Si", 0.5, 1.0, 0.2239], ["Si", 0.6667, 0.3333, 0.2239], ["Si", 0.8333, 0.6667, 0.2239], ["Si", 0.8333, 0.1667, 0.2239], ["C", 0.1667, 0.6667, 0.238], ["C", 0.3333, 0.0, 0.238], ["C", 0.1667, 0.1667, 0.238], ["C", 0.3333, 0.5, 0.238], ["C", 0.5, 0.8333, 0.238], ["C", 0.5, 0.3333, 0.238], ["C", 0.6667, 0.6667, 0.238], ["C", 0.8333, 0.0, 0.238], ["C", 0.6667, 0.1667, 0.238], ["C", 0.8333, 0.5, 0.238], ["C", 0.0, 0.8333, 0.238], ["C", 0.0, 0.3333, 0.238], ["H", 0.1667, 0.6667, 0.2617], ["H", 0.3333, 0.0, 0.2617], ["H", 0.1667, 0.1667, 0.2617], ["H", 0.3333, 0.5, 0.2617], ["H", 0.5, 0.8333, 0.2617], ["H", 0.5, 0.3333, 0.2617], ["H", 0.6667, 0.6667, 0.2617], ["H", 0.8333, 0.0, 0.2617], ["H", 0.6667, 0.1667, 0.2617], ["H", 0.8333, 0.5, 0.2617], ["H", 0.0, 0.8333, 0.2617], ["H", 0.0, 0.3333, 0.2617], ["O", 0.9995, 0.5066, 0.962], ["Hf", 0.2213, 0.8905, 0.7328], ["In", 0.1375, 0.9207, 0.8683], ["O", 0.1519, 0.3303, 0.965], ["In", 0.7978, 0.5634, 0.8532], ["O", 0.5955, 0.1966, 0.7011], ["Hf", 0.637, 0.0462, 0.9302], ["N", 0.0558, 0.4453, 0.763], ["O", 0.0779, 0.9302, 0.7533], ["O", 0.6363, 0.1688, 0.8964], ["O", 0.6527, 0.668, 0.9158], ["O", 0.5006, 0.6447, 0.6983], ["O", 0.4813, 0.8793, 0.9088], ["Hf", 0.342, 0.5276, 0.6678], ["In", 0.6887, 0.6348, 0.7848], ["O", 0.3852, 0.864, 0.7117], ["O", 0.3319, 0.1608, 0.6478], ["O", 0.1514, 0.6563, 0.9005], ["Hf", 0.1576, 0.0042, 0.9386], ["O", 0.567, 0.9484, 0.7636], ["O", 0.626, 0.3304, 0.851], ["In", 0.8811, 0.2909, 0.7897], ["N", 0.6659, 0.6523, 0.8343], ["Hf", 0.4704, 0.8728, 0.859], ["O", 0.2211, 0.7911, 0.7763], ["N", 0.7256, 0.3052, 0.761], ["O", 0.6968, 0.9634, 0.7079], ["O", 0.8378, 0.67, 0.6468], ["O", 0.5069, 0.5091, 0.6479], ["In", 0.998, 0.6501, 0.9314], ["O", 0.831, 0.1659, 0.6485], ["O", 0.2576, 0.4609, 0.9116], ["Hf", 0.8044, 0.8448, 0.933], ["O", 0.9417, 0.305, 0.8872], ["O", 0.4766, 0.3496, 0.9122], ["O", 0.8191, 0.5083, 0.6949], ["O", 0.1653, 0.8276, 0.6461], ["In", 0.8078, 0.9055, 0.8363], ["O", 0.2132, 0.9943, 0.6958], ["Hf", 0.2029, 0.1788, 0.6821], ["O", 0.3564, 0.9718, 0.8589], ["N", 0.2143, 0.4683, 0.8307], ["Hf", 0.4644, 0.2468, 0.8151], ["O", 0.2982, 0.0522, 0.807], ["O", 0.0146, 0.7448, 0.8415], ["O", 0.6844, 0.8371, 0.6461], ["O", 0.4047, 0.0712, 0.7534], ["O", 0.8215, 0.1758, 0.9618], ["O", 0.0729, 0.6924, 0.7153], ["Hf", 0.6597, 0.4938, 0.9319], ["O", 0.9887, 0.8401, 0.9142], ["In", 0.6819, 0.6065, 0.6858], ["In", 0.2321, 0.5953, 0.7901], ["In", 0.4018, 0.4637, 0.7339], ["O", 0.6678, 0.8503, 0.964], ["In", 0.9853, 0.2374, 0.9273], ["O", 0.6772, 0.7628, 0.7515], ["O", 0.2792, 0.0309, 0.905], ["O", 0.6093, 0.4928, 0.7277], ["O", 0.5168, 0.9974, 0.6448], ["O", 0.6646, 0.356, 0.9629], ["O", 0.8216, 0.6683, 0.9622], ["O", 0.3341, 0.6714, 0.9623], ["Hf", 0.0067, 0.6774, 0.6721], ["O", 0.9018, 0.1899, 0.8271], ["O", 0.6844, 0.9882, 0.8563], ["O", 0.4871, 0.487, 0.9636], ["In", 0.7048, 0.1266, 0.7345], ["Hf", 0.5383, 0.2781, 0.7383], ["In", 0.8881, 0.9309, 0.7457], ["Hf", 0.8334, 0.9714, 0.675], ["In", 0.0496, 0.8288, 0.7959], ["O", 0.4081, 0.6728, 0.8743], ["O", 0.9011, 0.1337, 0.7572], ["Hf", 0.3134, 0.3462, 0.9358], ["O", 0.8782, 0.6262, 0.7783], ["N", 0.9859, 0.5007, 0.6498], ["Hf", 0.7574, 0.2213, 0.8559], ["O", 0.9804, 0.9843, 0.9648], ["O", 0.505, 0.0168, 0.9639], ["O", 0.0195, 0.0232, 0.8554], ["O", 0.312, 0.1718, 0.9647], ["O", 0.1362, 0.1684, 0.9195], ["N", 0.2266, 0.3971, 0.7032], ["O", 0.8813, 0.8823, 0.7959], ["In", 0.0899, 0.5003, 0.8641], ["O", 0.8937, 0.4343, 0.8406], ["O", 0.3903, 0.6225, 0.7586], ["In", 0.4502, 0.1933, 0.8807], ["Hf", 0.8024, 0.3326, 0.6706], ["In", 0.9066, 0.5181, 0.7422], ["Hf", 0.0457, 0.3013, 0.7289], ["In", 0.1267, 0.2343, 0.8382], ["O", 0.8164, 0.5315, 0.9022], ["In", 0.4352, 0.5264, 0.8467], ["O", 0.1538, 0.8354, 0.9632], ["O", 0.0128, 0.1091, 0.7047], ["O", 0.3221, 0.6709, 0.6451], ["In", 0.4084, 0.0281, 0.6766], ["O", 0.0135, 0.0238, 0.6476], ["O", 0.4988, 0.3807, 0.7804], ["Hf", 0.3327, 0.6717, 0.9179], ["O", 0.6535, 0.3279, 0.6441], ["O", 0.5812, 0.1242, 0.8183], ["N", 0.3505, 0.2895, 0.8477], ["O", 0.1965, 0.3301, 0.6468], ["Hf", 0.5182, 0.7974, 0.7308], ["O", 0.849, 0.8166, 0.6975], ["O", 0.4053, 0.7931, 0.8177], ["Hf", 0.4272, 0.963, 0.7916], ["O", 0.3595, 0.2557, 0.7145], ["O", 0.8889, 0.2964, 0.7075], ["O", 0.805, 0.017, 0.9159]]}, "structure_after_r2scan": {"lattice_angstrom": [[9.228, 5.328, 0.0], [-9.228, 5.328, 0.0], [0.0, 0.0, 44.976]], "sites_fractional": [["Si", 0.0015, 0.4996, 0.6111], ["Si", 0.1691, 0.8318, 0.609], ["Si", 0.0058, 0.0022, 0.6099], ["Si", 0.1724, 0.3299, 0.6099], ["Si", 0.3336, 0.6684, 0.6086], ["Si", 0.3364, 0.1637, 0.6103], ["Si", 0.5052, 0.4997, 0.6097], ["Si", 0.6702, 0.8321, 0.6094], ["Si", 0.5042, 0.9978, 0.609], ["Si", 0.6664, 0.3308, 0.6083], ["Si", 0.835, 0.6647, 0.6095], ["Si", 0.8349, 0.1644, 0.6106], ["C", 0.1667, 0.6649, 0.5951], ["C", 0.3364, 0.9988, 0.5957], ["C", 0.1711, 0.1654, 0.5955], ["C", 0.3367, 0.5, 0.5962], ["C", 0.5031, 0.8312, 0.5953], ["C", 0.5001, 0.3319, 0.5957], ["C", 0.6693, 0.6653, 0.5957], ["C", 0.8369, 0.0001, 0.596], ["C", 0.6702, 0.1657, 0.5952], ["C", 0.8348, 0.4987, 0.5954], ["C", 0.0017, 0.8335, 0.596], ["C", 0.0039, 0.3321, 0.5973], ["Si", 0.1661, 0.666, 0.5534], ["Si", 0.3338, 0.9999, 0.5536], ["Si", 0.1674, 0.1663, 0.5535], ["Si", 0.3339, 0.4999, 0.5537], ["Si", 0.5006, 0.8329, 0.5534], ["Si", 0.4996, 0.333, 0.5535], ["Si", 0.667, 0.6661, 0.5535], ["Si", 0.834, 0.0003, 0.5537], ["Si", 0.6677, 0.1664, 0.5535], ["Si", 0.8339, 0.4999, 0.5536], ["Si", 0.0, 0.8334, 0.5537], ["Si", 0.0006, 0.3331, 0.5542], ["C", 0.1667, 0.5, 0.5395], ["C", 0.3333, 0.8333, 0.5395], ["C", 0.1667, 1.0, 0.5395], ["C", 0.3333, 0.3333, 0.5395], ["C", 0.5, 0.6667, 0.5395], ["C", 0.5, 0.1667, 0.5395], ["C", 0.6667, 0.5, 0.5395], ["C", 0.8333, 0.8333, 0.5395], ["C", 0.6667, 1.0, 0.5395], ["C", 0.8333, 0.3333, 0.5395], ["C", 0.0, 0.6667, 0.5395], ["C", 0.0, 0.1667, 0.5395], ["Si", 0.1667, 0.5, 0.4973], ["Si", 0.3333, 0.8333, 0.4973], ["Si", 0.1667, 1.0, 0.4973], ["Si", 0.3333, 0.3333, 0.4973], ["Si", 0.5, 0.6667, 0.4973], ["Si", 0.5, 0.1667, 0.4973], ["Si", 0.6667, 0.5, 0.4973], ["Si", 0.8333, 0.8333, 0.4973], ["Si", 0.6667, 1.0, 0.4973], ["Si", 0.8333, 0.3333, 0.4973], ["Si", 0.0, 0.6667, 0.4973], ["Si", 0.0, 0.1667, 0.4973], ["C", 0.1667, 0.6667, 0.4833], ["C", 0.3333, 0.0, 0.4833], ["C", 0.1667, 0.1667, 0.4833], ["C", 0.3333, 0.5, 0.4833], ["C", 0.5, 0.8333, 0.4833], ["C", 0.5, 0.3333, 0.4833], ["C", 0.6667, 0.6667, 0.4833], ["C", 0.8333, 0.0, 0.4833], ["C", 0.6667, 0.1667, 0.4833], ["C", 0.8333, 0.5, 0.4833], ["C", 0.0, 0.8333, 0.4833], ["C", 0.0, 0.3333, 0.4833], ["Si", 0.1667, 0.6667, 0.4414], ["Si", 0.3333, 0.0, 0.4414], ["Si", 0.1667, 0.1667, 0.4414], ["Si", 0.3333, 0.5, 0.4414], ["Si", 0.5, 0.8333, 0.4414], ["Si", 0.5, 0.3333, 0.4414], ["Si", 0.6667, 0.6667, 0.4414], ["Si", 0.8333, 0.0, 0.4414], ["Si", 0.6667, 0.1667, 0.4414], ["Si", 0.8333, 0.5, 0.4414], ["Si", 0.0, 0.8333, 0.4414], ["Si", 0.0, 0.3333, 0.4414], ["C", 1.0, 0.5, 0.4275], ["C", 0.1667, 0.8333, 0.4275], ["C", 0.0, 0.0, 0.4275], ["C", 0.1667, 0.3333, 0.4275], ["C", 0.3333, 0.6667, 0.4275], ["C", 0.3333, 0.1667, 0.4275], ["C", 0.5, 0.5, 0.4275], ["C", 0.6667, 0.8333, 0.4275], ["C", 0.5, 1.0, 0.4275], ["C", 0.6667, 0.3333, 0.4275], ["C", 0.8333, 0.6667, 0.4275], ["C", 0.8333, 0.1667, 0.4275], ["Si", 1.0, 0.5, 0.3854], ["Si", 0.1667, 0.8333, 0.3854], ["Si", 0.0, 0.0, 0.3854], ["Si", 0.1667, 0.3333, 0.3854], ["Si", 0.3333, 0.6667, 0.3854], ["Si", 0.3333, 0.1667, 0.3854], ["Si", 0.5, 0.5, 0.3854], ["Si", 0.6667, 0.8333, 0.3854], ["Si", 0.5, 1.0, 0.3854], ["Si", 0.6667, 0.3333, 0.3854], ["Si", 0.8333, 0.6667, 0.3854], ["Si", 0.8333, 0.1667, 0.3854], ["C", 0.1667, 0.6667, 0.3714], ["C", 0.3333, 0.0, 0.3714], ["C", 0.1667, 0.1667, 0.3714], ["C", 0.3333, 0.5, 0.3714], ["C", 0.5, 0.8333, 0.3714], ["C", 0.5, 0.3333, 0.3714], ["C", 0.6667, 0.6667, 0.3714], ["C", 0.8333, 0.0, 0.3714], ["C", 0.6667, 0.1667, 0.3714], ["C", 0.8333, 0.5, 0.3714], ["C", 0.0, 0.8333, 0.3714], ["C", 0.0, 0.3333, 0.3714], ["H", 0.1667, 0.6667, 0.3476], ["H", 0.3333, 0.0, 0.3476], ["H", 0.1667, 0.1667, 0.3476], ["H", 0.3333, 0.5, 0.3476], ["H", 0.5, 0.8333, 0.3476], ["H", 0.5, 0.3333, 0.3476], ["H", 0.6667, 0.6667, 0.3476], ["H", 0.8333, 0.0, 0.3476], ["H", 0.6667, 0.1667, 0.3476], ["H", 0.8333, 0.5, 0.3476], ["H", 0.0, 0.8333, 0.3476], ["H", 0.0, 0.3333, 0.3476], ["Si", 0.9979, 0.5012, 0.9982], ["Si", 0.1632, 0.8311, 0.0002], ["Si", 0.9938, 0.9977, 0.0012], ["Si", 0.1603, 0.3324, 0.001], ["Si", 0.3315, 0.6673, 0.9987], ["Si", 0.3298, 0.1681, 0.0013], ["Si", 0.4959, 0.4986, 0.0], ["Si", 0.6628, 0.8368, 0.9996], ["Si", 0.4981, 0.0027, 0.9998], ["Si", 0.6649, 0.3361, 0.9989], ["Si", 0.8296, 0.666, 0.9998], ["Si", 0.83, 0.1694, 0.999], ["C", 0.165, 0.6662, 0.0132], ["C", 0.3299, 0.0001, 0.0135], ["C", 0.1618, 0.1656, 0.0145], ["C", 0.3303, 0.5, 0.0134], ["C", 0.4966, 0.8343, 0.0134], ["C", 0.4978, 0.3336, 0.014], ["C", 0.6633, 0.6678, 0.0129], ["C", 0.83, 0.0022, 0.0138], ["C", 0.6648, 0.1693, 0.0134], ["C", 0.8321, 0.5016, 0.0133], ["C", 0.9965, 0.8317, 0.014], ["C", 0.9956, 0.3345, 0.0134], ["Si", 0.1663, 0.6663, 0.0555], ["Si", 0.3328, 0.9998, 0.0558], ["Si", 0.1656, 0.1663, 0.0563], ["Si", 0.3329, 0.5002, 0.0557], ["Si", 0.4993, 0.8333, 0.0556], ["Si", 0.4998, 0.3333, 0.056], ["Si", 0.666, 0.6668, 0.0556], ["Si", 0.8326, 0.0007, 0.0559], ["Si", 0.6667, 0.1674, 0.0556], ["Si", 0.8334, 0.5003, 0.0555], ["Si", 0.9992, 0.8325, 0.056], ["Si", 0.9987, 0.3335, 0.0557], ["C", 0.1667, 0.5, 0.0699], ["C", 0.3333, 0.8333, 0.0699], ["C", 0.1667, 1.0, 0.0699], ["C", 0.3333, 0.3333, 0.0699], ["C", 0.5, 0.6667, 0.0699], ["C", 0.5, 0.1667, 0.0699], ["C", 0.6667, 0.5, 0.0699], ["C", 0.8333, 0.8333, 0.0699], ["C", 0.6667, 1.0, 0.0699], ["C", 0.8333, 0.3333, 0.0699], ["C", 0.0, 0.6667, 0.0699], ["C", 0.0, 0.1667, 0.0699], ["Si", 0.1667, 0.5, 0.112], ["Si", 0.3333, 0.8333, 0.112], ["Si", 0.1667, 1.0, 0.112], ["Si", 0.3333, 0.3333, 0.112], ["Si", 0.5, 0.6667, 0.112], ["Si", 0.5, 0.1667, 0.112], ["Si", 0.6667, 0.5, 0.112], ["Si", 0.8333, 0.8333, 0.112], ["Si", 0.6667, 1.0, 0.112], ["Si", 0.8333, 0.3333, 0.112], ["Si", 0.0, 0.6667, 0.112], ["Si", 0.0, 0.1667, 0.112], ["C", 0.1667, 0.6667, 0.126], ["C", 0.3333, 0.0, 0.126], ["C", 0.1667, 0.1667, 0.126], ["C", 0.3333, 0.5, 0.126], ["C", 0.5, 0.8333, 0.126], ["C", 0.5, 0.3333, 0.126], ["C", 0.6667, 0.6667, 0.126], ["C", 0.8333, 0.0, 0.126], ["C", 0.6667, 0.1667, 0.126], ["C", 0.8333, 0.5, 0.126], ["C", 0.0, 0.8333, 0.126], ["C", 0.0, 0.3333, 0.126], ["Si", 0.1667, 0.6667, 0.168], ["Si", 0.3333, 0.0, 0.168], ["Si", 0.1667, 0.1667, 0.168], ["Si", 0.3333, 0.5, 0.168], ["Si", 0.5, 0.8333, 0.168], ["Si", 0.5, 0.3333, 0.168], ["Si", 0.6667, 0.6667, 0.168], ["Si", 0.8333, 0.0, 0.168], ["Si", 0.6667, 0.1667, 0.168], ["Si", 0.8333, 0.5, 0.168], ["Si", 0.0, 0.8333, 0.168], ["Si", 0.0, 0.3333, 0.168], ["C", 1.0, 0.5, 0.1818], ["C", 0.1667, 0.8333, 0.1818], ["C", 0.0, 0.0, 0.1818], ["C", 0.1667, 0.3333, 0.1818], ["C", 0.3333, 0.6667, 0.1818], ["C", 0.3333, 0.1667, 0.1818], ["C", 0.5, 0.5, 0.1818], ["C", 0.6667, 0.8333, 0.1818], ["C", 0.5, 1.0, 0.1818], ["C", 0.6667, 0.3333, 0.1818], ["C", 0.8333, 0.6667, 0.1818], ["C", 0.8333, 0.1667, 0.1818], ["Si", 1.0, 0.5, 0.2239], ["Si", 0.1667, 0.8333, 0.2239], ["Si", 0.0, 0.0, 0.2239], ["Si", 0.1667, 0.3333, 0.2239], ["Si", 0.3333, 0.6667, 0.2239], ["Si", 0.3333, 0.1667, 0.2239], ["Si", 0.5, 0.5, 0.2239], ["Si", 0.6667, 0.8333, 0.2239], ["Si", 0.5, 1.0, 0.2239], ["Si", 0.6667, 0.3333, 0.2239], ["Si", 0.8333, 0.6667, 0.2239], ["Si", 0.8333, 0.1667, 0.2239], ["C", 0.1667, 0.6667, 0.238], ["C", 0.3333, 0.0, 0.238], ["C", 0.1667, 0.1667, 0.238], ["C", 0.3333, 0.5, 0.238], ["C", 0.5, 0.8333, 0.238], ["C", 0.5, 0.3333, 0.238], ["C", 0.6667, 0.6667, 0.238], ["C", 0.8333, 0.0, 0.238], ["C", 0.6667, 0.1667, 0.238], ["C", 0.8333, 0.5, 0.238], ["C", 0.0, 0.8333, 0.238], ["C", 0.0, 0.3333, 0.238], ["H", 0.1667, 0.6667, 0.2617], ["H", 0.3333, 0.0, 0.2617], ["H", 0.1667, 0.1667, 0.2617], ["H", 0.3333, 0.5, 0.2617], ["H", 0.5, 0.8333, 0.2617], ["H", 0.5, 0.3333, 0.2617], ["H", 0.6667, 0.6667, 0.2617], ["H", 0.8333, 0.0, 0.2617], ["H", 0.6667, 0.1667, 0.2617], ["H", 0.8333, 0.5, 0.2617], ["H", 0.0, 0.8333, 0.2617], ["H", 0.0, 0.3333, 0.2617], ["O", 0.9997, 0.5013, 0.9618], ["Hf", 0.2315, 0.8794, 0.7323], ["In", 0.1459, 0.9084, 0.8693], ["O", 0.155, 0.3265, 0.9646], ["In", 0.8056, 0.5538, 0.8526], ["O", 0.6092, 0.1906, 0.7018], ["Hf", 0.6413, 0.0354, 0.9317], ["N", 0.0659, 0.4391, 0.7636], ["O", 0.0907, 0.924, 0.7531], ["O", 0.6438, 0.1588, 0.8971], ["O", 0.6588, 0.6654, 0.9151], ["O", 0.5077, 0.6356, 0.6986], ["O", 0.4896, 0.8689, 0.9088], ["Hf", 0.3461, 0.5222, 0.6678], ["In", 0.7175, 0.6562, 0.7862], ["O", 0.3968, 0.855, 0.712], ["O", 0.3344, 0.1575, 0.6472], ["O", 0.157, 0.6539, 0.9002], ["Hf", 0.1632, 0.0013, 0.9388], ["O", 0.5801, 0.9386, 0.7639], ["O", 0.6353, 0.3199, 0.8514], ["In", 0.8912, 0.2912, 0.7915], ["N", 0.6744, 0.6459, 0.8342], ["Hf", 0.4781, 0.8636, 0.8599], ["O", 0.2329, 0.7804, 0.7755], ["N", 0.7387, 0.3003, 0.7607], ["O", 0.7079, 0.958, 0.7079], ["O", 0.8382, 0.6646, 0.6464], ["O", 0.5077, 0.5062, 0.6473], ["In", 0.002, 0.6461, 0.9316], ["O", 0.8338, 0.1625, 0.6481], ["O", 0.2598, 0.4545, 0.9111], ["Hf", 0.8097, 0.8405, 0.9332], ["O", 0.9523, 0.3008, 0.8867], ["O", 0.4822, 0.3483, 0.9119], ["O", 0.8247, 0.5043, 0.6951], ["O", 0.1619, 0.822, 0.6452], ["In", 0.8231, 0.9143, 0.8359], ["O", 0.2195, 0.9827, 0.6954], ["Hf", 0.2104, 0.1723, 0.6818], ["O", 0.3666, 0.9645, 0.8592], ["N", 0.222, 0.4582, 0.8308], ["Hf", 0.4612, 0.2261, 0.8153], ["O", 0.2944, 0.0302, 0.8072], ["O", 0.0265, 0.7321, 0.8421], ["O", 0.6868, 0.8354, 0.6457], ["O", 0.4158, 0.0584, 0.7535], ["O", 0.8238, 0.1704, 0.9618], ["O", 0.0803, 0.6835, 0.7152], ["Hf", 0.6647, 0.4908, 0.9322], ["O", 0.9939, 0.8358, 0.914], ["In", 0.6869, 0.5981, 0.6866], ["In", 0.2439, 0.5873, 0.7902], ["In", 0.4101, 0.4522, 0.7347], ["O", 0.6692, 0.8508, 0.9631], ["In", 0.9897, 0.2311, 0.9279], ["O", 0.6966, 0.761, 0.7499], ["O", 0.2863, 0.025, 0.9054], ["O", 0.618, 0.4845, 0.729], ["O", 0.5143, 0.99, 0.6445], ["O", 0.6664, 0.3525, 0.9629], ["O", 0.8231, 0.6663, 0.9621], ["O", 0.3338, 0.6673, 0.9623], ["Hf", 0.0097, 0.6783, 0.672], ["O", 0.9084, 0.175, 0.8273], ["O", 0.6911, 0.9829, 0.8563], ["O", 0.4897, 0.4857, 0.9631], ["In", 0.7185, 0.1211, 0.7353], ["Hf", 0.5442, 0.2691, 0.7396], ["In", 0.9064, 0.9298, 0.7424], ["Hf", 0.8379, 0.9666, 0.6736], ["In", 0.0693, 0.8307, 0.7965], ["O", 0.4088, 0.6612, 0.8742], ["O", 0.9135, 0.1263, 0.7568], ["Hf", 0.3176, 0.3421, 0.9359], ["O", 0.8937, 0.6258, 0.779], ["N", 0.9883, 0.5005, 0.6495], ["Hf", 0.7679, 0.2145, 0.8575], ["O", 0.9849, 0.9833, 0.9643], ["O", 0.505, 0.012, 0.9637], ["O", 0.033, 0.0141, 0.8547], ["O", 0.3153, 0.169, 0.9645], ["O", 0.1425, 0.164, 0.9187], ["N", 0.2365, 0.3844, 0.7039], ["O", 0.8954, 0.8797, 0.7965], ["In", 0.1014, 0.4984, 0.8638], ["O", 0.9028, 0.4223, 0.8389], ["O", 0.4059, 0.6165, 0.7593], ["In", 0.4597, 0.1885, 0.8818], ["Hf", 0.8099, 0.3298, 0.6707], ["In", 0.9151, 0.5129, 0.7427], ["Hf", 0.0549, 0.296, 0.7296], ["In", 0.1358, 0.2286, 0.8404], ["O", 0.8201, 0.5243, 0.9022], ["In", 0.4442, 0.5181, 0.8472], ["O", 0.1553, 0.8315, 0.9632], ["O", 0.0198, 0.1011, 0.7045], ["O", 0.3243, 0.6639, 0.6452], ["In", 0.4225, 0.0339, 0.6774], ["O", 0.0162, 0.0208, 0.6468], ["O", 0.4802, 0.3412, 0.7793], ["Hf", 0.3353, 0.6643, 0.9183], ["O", 0.6588, 0.3226, 0.6444], ["O", 0.5851, 0.1156, 0.8169], ["N", 0.3586, 0.2808, 0.8483], ["O", 0.199, 0.3284, 0.6468], ["Hf", 0.5302, 0.7898, 0.7306], ["O", 0.8586, 0.8107, 0.6958], ["O", 0.4158, 0.7829, 0.8182], ["Hf", 0.4384, 0.9497, 0.7911], ["O", 0.3744, 0.2443, 0.7127], ["O", 0.9032, 0.2963, 0.7073], ["O", 0.8133, 0.0132, 0.9154]]}, "definitions": "The barrier for holes is the channel's valence edge less the insulator's, and that for electrons is the insulator's conduction edge less the channel's. By our own rule, the glass's valence edge passes over one filled level for every 20 anions, which in oxides usually puts it 0.2 to 0.7 eV under the highest, and with nitrogen can put it further. Its conduction edge passes over up to as many empty levels that are spread over fewer than ten atoms.", "run_times": ["r²SCAN and HSE06 on the channel's crystal (8 atoms): 8 s on 16 vCPUs (Intel Xeon).", "melt, quench and vibrations of the glass with PET-MAD, 6 runs (112 atoms): 1,562 to 2,369 s each on 4 vCPUs (AMD EPYC, Intel Xeon).", "r²SCAN relaxation of the glass in the DFT code, 6 runs (112 atoms): 341 to 787 s each on 16 vCPUs (Intel Xeon).", "levels of the glass in the DFT code, once with HSE06 and twice with dielectric-dependent PBE0, 6 runs (112 atoms): 690 to 1,390 s each on 16 vCPUs (Intel Xeon).", "melt and quench of the insulator on the channel with PET-MAD, 10 runs (281 atoms): 722 to 1,488 s each on 16 vCPUs (AMD EPYC, Intel Xeon).", "r²SCAN relaxation of the stack in the DFT code, 10 runs (377 atoms): 362 to 804 s each on 16 vCPUs (Intel Xeon)."]}